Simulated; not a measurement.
{"formula": "SrSe", "space_group": "Fm-3m", "property": "lattice thermal conductivity", "of": {"temperature_K": 600}, "method": {"name": "the phonons' Boltzmann equation with three-phonon, four-phonon and isotope scattering, and wave-like tunnelling between branches, on forces from r²SCAN+rVV10", "program": "The DFT code, phono3py 4.13 and FourPhonon 1.3, with our own scripts for the force constants", "known_error": "In our test of r²SCAN near 300 K on 44 crystals that are bonded in three dimensions, it lay typically 13% above single crystals' measured values and 50% above polycrystals', and one in ten was off by a factor of 2."}, "notes": ["The conductivity is a mean over directions, for the perfect lattice as it is at 0 K, whether or not that survives to this temperature.", "The force constants were fitted to the forces in 72 randomly displaced supercells, with Born charges found by perturbation theory with r²SCAN.", "The strongest bonds set the cubic forces' share, which says little of a loosely held atom.", "The carriers' medians are weighted by the heat that each mode carries, and that of the free path needn't be the product of the other two. These medians follow whichever modes still carry the heat, so more scattering can raise them.", "Branches are counted from the lowest at each wavevector.", "The phonons' mesh has 9,261 wavevectors, and a listed mode's share of the heat is that of all its equivalent wavevectors together. The modes nearest Γ also stand for the longer waves that the mesh misses, so their shares, and those of the lowest frequencies, depend on the mesh. The four-phonon rates are sampled at random, so the lifetime and share of a mode that is scattered mostly that way can be far off.", "Tunnelling between branches is in the conductivity, and is left out of the shares of the heat and of the medians.", "The grains' walls are taken to scatter every phonon.", "Wavevectors q are in the reciprocal axes of the conventional cell.", "The remaining notes are on the crystal's structure and ground state.", "The gap in r²SCAN+rVV10 is typically 20 to 30% too narrow, by our tests."], "values": {"conductivity_W_per_m_K": 7.4, "isotopically_pure_conductivity_W_per_m_K": 7.5, "conductivity_in_100_nm_grains_W_per_m_K": 5.6, "frequency_below_which_heat_is_carried_in_100_nm_grains_cm-1": {"50%": 85, "90%": 133}, "percent_of_heat_by_the_lowest_three_branches_in_100_nm_grains": 87, "lattice_thermal_diffusivity_mm2_per_s": 5.5, "isochoric_heat_capacity_MJ_per_m3_K": 1.35, "heat_carriers": {"median_free_path_nm": 19, "median_speed_km_per_s": 2.2, "median_lifetime_ps": 7.2, "percent_of_heat_capacity_that_carries_half_the_heat": 9.3}, "frequency_below_which_heat_is_carried_cm-1": {"50%": 79, "90%": 128}, "percent_of_heat_by_frequency_cm-1": {"0 to 20": 10, "20 to 40": 10, "40 to 60": 11, "60 to 80": 21, "80 to 100": 23, "100 to 120": 12, "120 to 140": 8, "140 to 160": 3, "over 160": 3}, "percent_of_heat_by_branch": {"1": 35, "2": 27, "3": 28, "4": 4, "5": 2, "6": 4}, "modes_that_carry_the_most_heat": [{"branch": 3, "at": "q = (1/21, 1/21, 1/21)", "equivalent_wavevectors": 8, "frequency_cm-1": 18, "speed_km_per_s": 4.1, "lifetime_ps": 100, "percent_of_heat": 2.4}, {"branch": 1, "at": "q = (2/21, 0, 0)", "equivalent_wavevectors": 6, "frequency_cm-1": 11, "speed_km_per_s": 2.2, "lifetime_ps": 460, "percent_of_heat": 2.3}, {"branch": 2, "at": "q = (2/21, 0, 0)", "equivalent_wavevectors": 6, "frequency_cm-1": 11, "speed_km_per_s": 2.2, "lifetime_ps": 460, "percent_of_heat": 2.3}, {"branch": 1, "at": "q = (2/21, 2/21, 0)", "equivalent_wavevectors": 12, "frequency_cm-1": 16, "speed_km_per_s": 2.2, "lifetime_ps": 240, "percent_of_heat": 2.0}, {"branch": 1, "at": "q = (4/21, 2/21, 0)", "equivalent_wavevectors": 24, "frequency_cm-1": 25, "speed_km_per_s": 2.1, "lifetime_ps": 100, "percent_of_heat": 1.3}, {"branch": 1, "at": "q = (5/21, 1/7, 1/21)", "equivalent_wavevectors": 48, "frequency_cm-1": 34, "speed_km_per_s": 2.4, "lifetime_ps": 22, "percent_of_heat": 0.7}, {"branch": 3, "at": "q = (2/21, 2/21, 0)", "equivalent_wavevectors": 12, "frequency_cm-1": 31, "speed_km_per_s": 4.2, "lifetime_ps": 19, "percent_of_heat": 0.6}, {"branch": 1, "at": "q = (2/7, 2/21, 0)", "equivalent_wavevectors": 24, "frequency_cm-1": 34, "speed_km_per_s": 2.0, "lifetime_ps": 53, "percent_of_heat": 0.6}], "heat_capacity_weighted_anharmonic_linewidth_percent_of_frequency": 1.9, "that_linewidth_without_four_phonon_scattering_percent": 0.8, "cubic_forces_at_classical_thermal_displacements_percent_of_harmonic": 24, "four_phonon_percent_of_heat_carrying_phonons_scattering": 29, "tunnelling_percent_of_conductivity": 1}, "structure": {"cell": {"a": 6.243}, "sites": [["Sr", "4a", 0, 0, 0], ["Se", "4b", 0.5, 0.5, 0.5]], "relaxed_in": "r²SCAN+rVV10", "starting_structure": "a measured one from the Crystallography Open Database"}, "ground_state": {"method": "r²SCAN+rVV10", "program": "dft", "energy_above_hull_meV_per_atom": 0, "magnetic_order": "none"}, "notes_on_the_results": {"notes": ["The conductivity would be 89% higher without four-phonon scattering, and 8% lower in the relaxation-time approximation. The rise without four-phonon scattering is more than those collisions' share suggests, partly since it rests on modes with little other scattering, which are sampled coarsely.", "Our own correction for the longest sound waves, which phono3py's mesh samples poorly, gives 4% of the conductivity.", "By the fitted force constants, the lowest optical mode at Γ is 140 cm⁻¹, with 53% of its kinetic energy on Se and 47% on Sr; and the lowest mode of the waves that double the cell, at X, is 69 cm⁻¹, moving the atoms mostly across the wavevector, with 53% of its kinetic energy on Sr and 47% on Se.", "A separate calculation of its harmonic spectrum, by frozen waves, found no imaginary mode at its own wavevectors."]}, "run_times": {"this_property": ["Drawing of randomly displaced supercells: 1 s on 4 vCPUs (AMD EPYC).", "r²SCAN+rVV10 single point, 48 runs: from 8 s (24 atoms, 12 k-points) to 27 s (30 atoms, 24 k-points) on 16 vCPUs (AMD EPYC), summing to 9.7 min.", "r²SCAN+rVV10 single point, 28 runs: from 12 s (16 atoms, 12 k-points) to 25 s (26 atoms, 8 k-points) on 4 vCPUs (AMD EPYC), summing to 8.7 min.", "r²SCAN DFPT permittivity and Born charges with their ground state (2 atoms, 5×5×5 k-mesh, further k-points of its own for the field's response): 9 s on 4 vCPUs (AMD EPYC).", "phono3py and FourPhonon, phonon Boltzmann transport with three-phonon scattering and randomly sampled four-phonon processes, after a fit of force constants to given forces (2 atoms, 9,261 three-phonon q-points): 1.8 min on 16 vCPUs (AMD EPYC).", "Together these used 3.7 vCPU-hours."]}}